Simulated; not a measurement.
{"formula": "Sr3Au4Zn2In2", "space_group": "P-3m1", "property": "plasma frequency and Fermi velocity", "method": {"name": "r²SCAN", "program": "The DFT code and BoltzTraP2 26.3.1", "known_error": "In our tests on 28 metals, its plasma frequencies missed the measured ones by 13% in the median and were mostly too high, most of all in the magnets Fe and FeSn, at 1.7 and 2.6 times the measured."}, "notes": ["BoltzTraP2 interpolated the bands from 553 irreducible k-points. The sums over the Fermi surface are at 300 K, without spin–orbit coupling. The plasma frequency is Drude's, unscreened. All electrons are taken to have one mean free path λ, which isn't calculated. Correlations that make electrons heavier are left out."], "values": {"plasma_frequency_eV": 4.63, "rms_fermi_velocity_1e5_m_per_s": 6.67, "resistivity_times_mean_free_path_1e-16_ohm_m2": 16.9, "lowest_plasma_frequency_eV": 3.02, "highest_plasma_frequency_eV": 5.25, "resistivity_times_mean_free_path_along_best_axis_1e-16_ohm_m2": 13.6, "resistivity_times_mean_free_path_along_worst_axis_1e-16_ohm_m2": 33.9}, "structure": {"cell": {"a": 4.604, "c": 15.525}, "sites": [["Sr", "1a", 0, 0, 0], ["Sr", "2c", 0, 0, 0.2675], ["Au", "2d", "1/3", "2/3", 0.1304], ["Au", "2d", "1/3", "2/3", 0.6151], ["Zn", "2d", "1/3", "2/3", 0.8649], ["In", "2d", "1/3", "2/3", 0.4339]], "relaxed_in": "r²SCAN", "starting_structure": "a calculated one from the Alexandria database"}, "ground_state": {"method": "r²SCAN", "program": "dft", "energy_above_hull_meV_per_atom": 76, "magnetic_order": "none"}, "notes_on_the_results": {"notes": ["The plasma frequency is 5.25 eV in the ab plane and 3.02 along c, with a root mean square of 4.63. On their own k-mesh, these sums have 0.48 states per eV and atom at the Fermi level.", "The resistivity times λ is 13.6 × 10⁻¹⁶ Ω m² in the ab plane and 33.9 along c, with a harmonic mean of 16.9."]}, "run_times": {"this_property": ["r²SCAN single point with band energies (11 atoms, 225 k-points, bands at 36 k-points): 23 s on 4 vCPUs (Intel Xeon).", "r²SCAN single point with band energies, 6 runs (11 atoms, 225 k-points): from 17 s (bands at 216 k-points) to 65 s (bands at 320 k-points) on 16 vCPUs (Intel Xeon), summing to 4.3 min.", "BoltzTraP2, band interpolation and Boltzmann transport, 4 runs (11 atoms, 9 bands): from 7 s (36 irreducible k-points) to 12 s (553 irreducible k-points) on 4 vCPUs (AMD EPYC), summing to 36 s.", "Together these used 73 vCPU-minutes."]}}